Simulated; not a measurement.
{"material": "amorphous SiO₂/largely crystalline HfO₂ with an oxide layer of 50% Li and 50% U", "family": "dipole layers between amorphous silica and largely crystalline hafnia", "design": {"dopant": "Li", "codopant": "U", "share": 50}, "added_cations_1e14_per_cm2": {"Li": 3.63, "U": 3.63}, "method": "Learned potentials made this structure. NEP89 quenched the two films, and PET-MAD relaxed them, and then, with every mass set to 25 u, melted the middle of the stack at 5000 K, held it at 3200 K for 4.5 ps, cooled it to 1400 K in 9 ps and then to 100 K, and relaxed it. r²SCAN at 500 eV (PAW, Γ point, dipole correction) then relaxed it for up to 12 steps, towards 0.12 eV/Å. Atoms tagged 0 stayed where the potentials put them, and those tagged 2 moved as one body. The undoped stacks' and crystalline oxides' values were calculated beforehand in the DFT code, with the same PAW files. A threshold shift is the vacuum step of a blank, which is the same stack with a layer of HfO₂, less this stack's.", "check_against_measurements": "This method missed its check: for six elements, differences between mean shifts were 0.32 V off, where 0.25 was allowed and predicting no change gives 0.44. That supports a large change's direction, and not its size. The other quantities are unchecked. No measured shift was compared for Li. No measured shift was compared for U.", "limits": "There is no silicon channel, gate metal or fixed charge, and the layer was put at the interface by hand. The potentials have no explicit long-range electrostatics. PET-MAD's energies favour large dipoles more than r²SCAN's do, so it probably exaggerates differences between layers. The slab's free faces can set its gap. The melt's height is fixed by an assumed volume for each oxide, which the added thickness mostly repeats.", "note": "This is one small glass. Its step scatters from glass to glass by 0.6 to 1.2 V, depending on the layer, so only the mean of many is a prediction. A state's shares are as the DFT code divides it among the atoms, and another division would give other shares.", "zero_of_the_shifts": "The blank only adds HfO₂ to HfO₂, which should shift nothing, yet its vacuum step lies 0.26 ± 0.05 V from that of the stack with no layer, for an unknown cause. So the zero of these shifts is unsure by about that much, and those from the blank were mostly more negative than the measured ones.", "threshold_shift_of_all_cells_V": {"mean": -0.603, "standard_error": 0.077, "cells": 122, "mean_from_the_stack_with_no_layer": -0.338}, "r2SCAN": {"vacuum_step_hafnia_less_silica_eV": -0.799, "slab_gap_eV": 1.881, "highest_filled_state_shares": {"O": 0.9, "Si": 0.01, "Hf": 0.03, "Li": 0.0, "U": 0.06}, "lowest_empty_state_shares": {"O": 0.09, "Si": 0.0, "Hf": 0.0, "Li": 0.0, "U": 0.91}, "threshold_shift_V": -1.204, "largest_force_left_eV_per_angstrom": 0.075, "dopants": {"Li": {"effective_coordination_number": 2.46, "oxygen_bond_angstrom": 1.95, "share_of_its_oxygens_on_Si": 0.56, "share_of_its_oxygens_on_Hf": 0.44}, "U": {"effective_coordination_number": 4.21, "oxygen_bond_angstrom": 1.997, "share_of_its_oxygens_on_Si": 0.58, "share_of_its_oxygens_on_Hf": 0.16}}, "Si_O_Si_bridges": 39, "oxygens_on_one_Si": 19, "O_O_bonds": 0}, "structure_from_the_learned_potentials": {"cell_angstrom": [10.5, 10.5, 30.0], "elements": "O O Si O Si Si Si O O O O Si O O O O O O O Si O Si O Si O Si Si O O Si O Si O O O O O Si O O Si O Si Si O O Si O O O O Si Si O O O Si O Si O O O O O O O O Si O Si Si O Hf O O Hf O Hf O O Hf O Hf O O O O O Hf Hf O O Hf O O O O Hf O O Hf O O O O O O O Hf Hf O O O O Hf O Hf O Hf Hf O O Hf Hf Hf O O Hf O O Hf O Hf O O O O Hf O Hf O O O O Li O U O O O O O Li O O O Li O Li U O O O U O U", "tags": "0111000110110110100101010110110110111100010001011111101100011000100111012211111112222121122112112121121111221221212222211222112122222111221121211111111111111111111111", "positions_angstrom": [[1.367, 3.552, 9.369], [1.337, 5.295, 11.367], [5.063, 4.242, 10.521], [3.365, 6.616, 12.686], [2.68, 0.043, 7.574], [1.785, 3.06, 7.873], [7.221, 2.867, 6.258], [4.135, 2.515, 16.45], [9.952, 7.139, 10.77], [1.906, 1.447, 7.806], [2.663, 0.521, 15.738], [4.228, 7.987, 12.464], [5.672, 4.278, 8.961], [1.432, 2.657, 16.835], [7.949, 6.267, 11.984], [3.459, 10.0, 8.92], [6.146, 5.78, 14.209], [0.466, 3.497, 6.948], [2.461, 7.602, 8.9], [9.299, 8.223, 15.982], [6.526, 1.433, 5.857], [2.749, 1.745, 16.842], [8.234, 2.994, 7.61], [9.175, 9.591, 13.463], [9.153, 5.465, 6.88], [5.032, 5.938, 15.456], [3.788, 2.484, 12.481], [6.089, 9.77, 7.091], [9.317, 8.235, 14.353], [5.204, 2.137, 15.309], [8.081, 5.749, 9.199], [0.03, 8.633, 11.118], [10.336, 0.138, 13.902], [5.876, 3.805, 6.471], [8.416, 6.981, 16.604], [1.446, 2.346, 14.236], [3.811, 8.548, 11.021], [0.599, 3.97, 10.733], [10.291, 7.312, 8.193], [7.688, 7.738, 7.668], [4.943, 3.433, 7.782], [6.576, 2.992, 15.427], [8.811, 6.591, 8.001], [9.366, 3.856, 6.728], [3.839, 0.305, 6.426], [9.199, 9.336, 11.821], [5.399, 0.698, 6.823], [9.453, 4.757, 13.487], [5.795, 7.535, 12.326], [8.307, 2.148, 13.376], [2.894, 1.269, 18.416], [8.863, 5.923, 10.693], [6.475, 6.068, 12.644], [5.242, 8.067, 8.881], [3.761, 5.208, 10.492], [4.628, 2.738, 11.057], [3.756, 8.474, 9.452], [8.5, 3.417, 5.338], [6.584, 8.789, 8.258], [9.58, 4.482, 10.571], [8.91, 9.663, 16.599], [1.533, 9.385, 7.278], [3.312, 3.668, 7.571], [7.314, 9.8, 9.307], [3.996, 9.205, 13.477], [0.505, 9.265, 9.67], [5.182, 1.82, 8.013], [9.709, 6.048, 17.152], [3.021, 3.92, 12.669], [2.866, 5.322, 11.856], [1.046, 8.33, 8.456], [9.555, 2.746, 15.43], [8.492, 9.581, 23.127], [4.994, 0.516, 24.654], [0.304, 4.985, 16.482], [1.495, 0.021, 19.309], [1.432, 9.354, 21.031], [5.025, 5.119, 18.813], [1.333, 5.809, 14.122], [5.004, 8.992, 20.953], [10.2, 2.522, 20.548], [10.239, 5.449, 22.846], [1.488, 4.33, 23.131], [3.242, 0.193, 22.843], [3.24, 5.44, 22.836], [8.708, 4.714, 17.602], [10.242, 0.198, 22.835], [10.088, 6.392, 18.792], [1.661, 5.321, 19.361], [6.742, 6.916, 24.228], [1.49, 0.515, 24.656], [6.657, 3.873, 19.085], [8.641, 0.042, 18.512], [1.487, 2.957, 24.605], [3.676, 5.036, 15.21], [2.431, 6.352, 17.565], [4.987, 2.958, 24.609], [8.19, 5.312, 19.478], [3.24, 2.914, 22.649], [3.241, 3.976, 18.907], [6.609, 2.58, 20.594], [8.489, 5.769, 24.662], [3.029, 9.247, 18.995], [1.68, 4.124, 21.037], [1.38, 6.861, 20.607], [1.538, 1.524, 20.72], [10.24, 8.172, 22.648], [6.741, 8.17, 22.645], [6.884, 8.271, 20.466], [10.242, 6.919, 24.233], [4.991, 5.767, 24.65], [6.463, 6.484, 19.465], [10.242, 2.922, 22.648], [8.523, 4.018, 21.001], [3.242, 6.914, 24.224], [3.241, 8.166, 22.64], [10.242, 1.665, 24.229], [6.743, 0.197, 22.837], [6.742, 1.663, 24.233], [3.303, 2.688, 20.463], [8.568, 9.371, 21.02], [8.492, 0.515, 24.655], [1.491, 9.58, 23.127], [3.241, 1.663, 24.233], [10.178, 7.992, 20.499], [4.946, 3.999, 21.005], [8.49, 8.21, 24.601], [3.164, 8.057, 20.538], [4.99, 8.208, 24.598], [8.493, 2.957, 24.603], [4.99, 4.325, 23.13], [6.742, 5.445, 22.839], [8.491, 4.332, 23.133], [1.201, 8.924, 12.179], [10.416, 1.356, 18.723], [6.932, 9.582, 18.95], [1.493, 8.209, 24.599], [4.992, 9.579, 23.127], [2.85, 1.138, 12.447], [10.039, 3.003, 17.337], [1.493, 5.768, 24.657], [1.733, 8.702, 14.834], [6.736, 2.918, 22.652], [0.069, 3.897, 19.175], [7.385, 9.275, 11.128], [5.499, 5.517, 16.952], [7.923, 1.421, 15.043], [4.985, 1.485, 20.302], [8.35, 1.55, 20.182], [3.714, 6.334, 19.784], [8.308, 1.612, 17.265], [4.336, 7.407, 15.475], [4.924, 9.289, 15.207], [4.716, 2.305, 13.77], [0.546, 2.791, 11.792], [0.184, 7.456, 16.498], [7.667, 1.056, 9.095], [5.984, 4.838, 11.692], [4.814, 10.323, 19.28], [2.027, 10.212, 13.793], [7.701, 10.145, 13.775], [10.302, 9.321, 18.962], [8.52, 6.885, 20.744], [0.215, 3.57, 13.808], [5.833, 0.627, 15.461], [2.108, 6.38, 15.692]]}, "structure_after_r2SCAN": {"cell_angstrom": [10.5, 10.5, 30.0], "elements": "O O Si O Si Si Si O O O O Si O O O O O O O Si O Si O Si O Si Si O O Si O Si O O O O O Si O O Si O Si Si O O Si O O O O Si Si O O O Si O Si O O O O O O O O Si O Si Si O Hf O O Hf O Hf O O Hf O Hf O O O O O Hf Hf O O Hf O O O O Hf O O Hf O O O O O O O Hf Hf O O O O Hf O Hf O Hf Hf O O Hf Hf Hf O O Hf O O Hf O Hf O O O O Hf O Hf O O O O Li O U O O O O O Li O O O Li O Li U O O O U O U", "tags": "0111000110110110100101010110110110111100010001011111101100011000100111012211111112222121122112112121121111221221212222211222112122222111221121211111111111111111111111", "positions_angstrom": [[1.367, 3.552, 9.369], [1.376, 5.158, 11.451], [5.112, 4.163, 10.52], [3.484, 6.47, 12.698], [2.68, 0.043, 7.574], [1.785, 3.06, 7.873], [7.221, 2.867, 6.258], [4.371, 2.237, 16.396], [10.066, 7.035, 10.722], [1.906, 1.447, 7.806], [2.943, 0.192, 15.655], [4.34, 7.828, 12.415], [5.672, 4.278, 8.961], [1.776, 2.275, 16.895], [8.091, 6.144, 11.995], [3.459, 10.0, 8.92], [6.378, 5.623, 14.183], [0.466, 3.497, 6.948], [2.461, 7.602, 8.9], [9.66, 7.717, 15.864], [6.526, 1.433, 5.857], [3.077, 1.348, 16.822], [8.234, 2.994, 7.61], [9.375, 9.244, 13.51], [9.153, 5.465, 6.88], [5.324, 5.675, 15.46], [3.924, 2.321, 12.442], [6.089, 9.77, 7.091], [9.704, 7.831, 14.242], [5.408, 1.886, 15.217], [8.081, 5.749, 9.199], [0.104, 8.536, 11.093], [10.489, -0.145, 13.949], [5.876, 3.805, 6.471], [8.801, 6.405, 16.341], [1.709, 2.096, 14.23], [3.862, 8.454, 11.022], [0.62, 3.873, 10.76], [10.291, 7.312, 8.193], [7.688, 7.738, 7.668], [4.943, 3.433, 7.782], [6.814, 2.66, 15.462], [8.811, 6.591, 8.001], [9.366, 3.856, 6.728], [3.839, 0.305, 6.426], [9.284, 9.176, 11.854], [5.399, 0.698, 6.823], [9.641, 4.463, 13.527], [5.9, 7.381, 12.282], [8.199, 1.654, 13.395], [3.297, 0.689, 18.304], [8.94, 5.848, 10.656], [6.614, 5.938, 12.613], [5.242, 8.067, 8.881], [3.792, 5.098, 10.525], [4.731, 2.637, 11.017], [3.756, 8.474, 9.452], [8.5, 3.417, 5.338], [6.584, 8.789, 8.258], [9.619, 4.399, 10.523], [9.275, 9.092, 16.593], [1.533, 9.385, 7.278], [3.312, 3.668, 7.571], [7.314, 9.8, 9.307], [4.139, 9.004, 13.484], [0.505, 9.265, 9.67], [5.182, 1.82, 8.013], [10.013, 5.5, 17.024], [3.108, 3.736, 12.655], [2.918, 5.174, 11.902], [1.046, 8.33, 8.456], [9.838, 2.277, 15.357], [9.023, 8.786, 23.077], [5.525, -0.279, 24.604], [0.613, 4.532, 16.241], [1.997, -0.645, 19.236], [1.94, 8.604, 20.954], [5.578, 4.474, 18.71], [1.59, 5.53, 14.075], [5.527, 8.234, 20.902], [10.746, 1.879, 20.481], [10.77, 4.654, 22.795], [2.018, 3.535, 23.081], [3.773, -0.602, 22.792], [3.771, 4.645, 22.786], [9.079, 4.144, 17.486], [10.773, -0.597, 22.784], [10.345, 5.898, 18.637], [2.23, 4.575, 19.28], [7.273, 6.121, 24.177], [2.021, -0.28, 24.605], [7.177, 3.2, 19.032], [9.121, -0.594, 18.504], [2.018, 2.162, 24.555], [3.958, 4.794, 15.13], [2.694, 5.684, 17.538], [5.518, 2.163, 24.559], [8.76, 4.618, 19.476], [3.77, 2.119, 22.599], [3.808, 3.289, 18.894], [7.13, 1.881, 20.53], [9.02, 4.974, 24.611], [3.569, 8.623, 18.962], [2.132, 3.326, 20.944], [1.873, 6.124, 20.46], [2.058, 0.788, 20.664], [10.771, 7.376, 22.598], [7.272, 7.375, 22.594], [7.411, 7.529, 20.438], [10.772, 6.124, 24.183], [5.522, 4.972, 24.6], [7.013, 5.786, 19.414], [10.773, 2.127, 22.597], [9.026, 3.262, 20.973], [3.773, 6.118, 24.174], [3.772, 7.371, 22.59], [10.774, 0.87, 24.179], [7.274, -0.598, 22.787], [7.273, 0.868, 24.182], [3.852, 1.949, 20.419], [9.094, 8.624, 20.966], [9.023, -0.28, 24.605], [2.022, 8.785, 23.076], [3.772, 0.868, 24.183], [10.681, 7.294, 20.417], [5.469, 3.247, 20.976], [9.022, 7.415, 24.55], [3.667, 7.362, 20.467], [5.521, 7.413, 24.548], [9.024, 2.162, 24.552], [5.522, 3.53, 23.08], [7.273, 4.65, 22.789], [9.022, 3.537, 23.082], [1.312, 8.784, 12.128], [10.89, 0.778, 18.647], [7.443, 8.893, 18.947], [2.024, 7.414, 24.549], [5.523, 8.784, 23.076], [3.049, 0.939, 12.384], [10.356, 2.438, 17.288], [2.024, 4.973, 24.606], [1.926, 8.469, 14.734], [7.267, 2.123, 22.602], [0.393, 3.386, 19.136], [7.479, 9.319, 11.132], [5.851, 5.109, 16.88], [8.112, 1.031, 15.112], [5.512, 0.766, 20.191], [8.864, 0.844, 20.147], [4.236, 5.652, 19.676], [8.684, 1.046, 17.258], [4.585, 7.123, 15.596], [5.073, 9.061, 15.19], [4.896, 2.185, 13.711], [0.574, 2.659, 11.786], [0.562, 7.04, 16.443], [7.812, 1.032, 9.023], [6.08, 4.733, 11.664], [5.45, 9.539, 19.268], [2.18, 10.022, 13.745], [7.916, 9.649, 14.012], [10.789, 8.719, 18.925], [9.06, 6.131, 20.785], [0.498, 3.387, 13.862], [5.954, 0.348, 15.336], [2.414, 6.092, 15.66]]}, "run_times": ["melt and quench of 2 cells with the learned potential PET-MAD, 64 runs (166 atoms): 2,204 to 5,526 s each on 4 vCPUs (AMD EPYC, Intel Xeon).", "r²SCAN relaxation, 127 runs (166 atoms): 460 to 5,782 s each on 16 vCPUs (AMD EPYC, Intel Xeon).", "HSE06 single point, 4 runs (166 atoms): 668 to 1,312 s each on 16 vCPUs (AMD EPYC, Intel Xeon)."]}